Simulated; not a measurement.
{"formula": "Ca2Pd", "space_group": "P-62m", "property": "plasma frequency and Fermi velocity", "method": {"name": "r²SCAN", "program": "The DFT code and BoltzTraP2 26.3.1", "known_error": "In our tests on 28 metals, its plasma frequencies missed the measured ones by 13% in the median and were mostly too high, most of all in the magnets Fe and FeSn, at 1.7 and 2.6 times the measured."}, "notes": ["BoltzTraP2 interpolated the bands from 209 irreducible k-points. The sums over the Fermi surface are at 300 K, without spin–orbit coupling. The plasma frequency is Drude's, unscreened. All electrons are taken to have one mean free path λ, which isn't calculated. Correlations that make electrons heavier are left out."], "caution": "The crystal's structure or ground state is in some doubt; see the notes after the results.", "values": {"plasma_frequency_eV": 2.73, "rms_fermi_velocity_1e5_m_per_s": 3.85, "resistivity_times_mean_free_path_1e-16_ohm_m2": 27.4, "lowest_plasma_frequency_eV": 2.68, "highest_plasma_frequency_eV": 2.76, "resistivity_times_mean_free_path_along_best_axis_1e-16_ohm_m2": 26.5, "resistivity_times_mean_free_path_along_worst_axis_1e-16_ohm_m2": 28.0}, "structure": {"cell": {"a": 7.949, "c": 4.423}, "sites": [["Ca", "3f", 0.4113, 0, 0], ["Ca", "3g", 0.7427, 0, 0.5], ["Pd", "1a", 0, 0, 0], ["Pd", "2d", "1/3", "2/3", 0.5]], "relaxed_in": "r²SCAN", "starting_structure": "a calculated one from the Open Quantum Materials Database"}, "ground_state": {"method": "r²SCAN", "program": "dft", "energy_above_hull_meV_per_atom": 37, "magnetic_order": "none"}, "notes_on_the_results": {"notes": ["The plasma frequency is 2.76 eV in the ab plane and 2.68 along c, with a root mean square of 2.73. On their own k-mesh, these sums have 0.52 states per eV and atom at the Fermi level.", "The resistivity times λ is 28.0 × 10⁻¹⁶ Ω m² in the ab plane and 26.5 along c, with a harmonic mean of 27.4.", "The remaining notes are on the crystal's structure and ground state.", "Another structure of this formula, one built by analogy with a form of Sr₂Pd, in space group Pnma, lies 9 meV per atom below the crystal."]}, "run_times": {"this_property": ["r²SCAN single point with band energies (9 atoms, 225 k-points, bands at 42 k-points): 15 s on 4 vCPUs (AMD EPYC).", "r²SCAN single point with band energies, 4 runs (9 atoms, 225 k-points): from 8 s (bands at 209 k-points) to 21 s (bands at 320 k-points) on 16 vCPUs, summing to 57 s.", "BoltzTraP2, band interpolation and Boltzmann transport, 3 runs (9 atoms, 7 bands): from 3 s (42 irreducible k-points) to 3 s (209 irreducible k-points) on 4 vCPUs (Intel Xeon), summing to 9 s.", "Together these used 17 vCPU-minutes."]}}